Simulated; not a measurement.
{"material": "amorphous SiO₂/largely crystalline HfO₂ with an oxide layer of 50% Mg and 50% Y", "family": "dipole layers between amorphous silica and largely crystalline hafnia", "design": {"dopant": "Mg", "codopant": "Y", "share": 50}, "added_cations_1e14_per_cm2": {"Mg": 3.63, "Y": 3.63}, "method": "Learned potentials made this structure. NEP89 quenched the two films, and PET-MAD relaxed them, and then, with every mass set to 25 u, melted the middle of the stack at 5000 K, held it at 3200 K for 4.5 ps, cooled it to 1400 K in 9 ps and then to 100 K, and relaxed it. r²SCAN at 500 eV (PAW, Γ point, dipole correction) then relaxed it for up to 12 steps, towards 0.12 eV/Å. Atoms tagged 0 stayed where the potentials put them, and those tagged 2 moved as one body. The undoped stacks' and crystalline oxides' values were calculated beforehand in the DFT code, with the same PAW files. A threshold shift is the vacuum step of a blank, which is the same stack with a layer of HfO₂, less this stack's.", "check_against_measurements": "This method missed its check: for six elements, differences between mean shifts were 0.32 V off, where 0.25 was allowed and predicting no change gives 0.44. That supports a large change's direction, and not its size. The other quantities are unchecked. Measured with Y alone, in other stacks: −0.14 V for 0.1 nm of its oxide, and −0.22 V for 0.7 nm (Zheng et al., IEEE Transactions on Electron Devices, 2022).", "limits": "There is no silicon channel, gate metal or fixed charge, and the layer was put at the interface by hand. The potentials have no explicit long-range electrostatics. PET-MAD's energies favour large dipoles more than r²SCAN's do, so it probably exaggerates differences between layers. The slab's free faces can set its gap. The melt's height is fixed by an assumed volume for each oxide, which the added thickness mostly repeats.", "note": "This is one small glass. Its step scatters from glass to glass by 0.6 to 1.2 V, depending on the layer, so only the mean of many is a prediction. A state's shares are as the DFT code divides it among the atoms, and another division would give other shares.", "zero_of_the_shifts": "The blank only adds HfO₂ to HfO₂, which should shift nothing, yet its vacuum step lies 0.26 ± 0.05 V from that of the stack with no layer, for an unknown cause. So the zero of these shifts is unsure by about that much, and those from the blank were mostly more negative than the measured ones.", "threshold_shift_of_all_cells_V": {"mean": -0.422, "standard_error": 0.072, "cells": 128, "mean_from_the_stack_with_no_layer": -0.158}, "r2SCAN": {"vacuum_step_hafnia_less_silica_eV": -1.45, "slab_gap_eV": 4.38, "highest_filled_state_shares": {"O": 0.95, "Si": 0.02, "Hf": 0.02, "Mg": 0.01, "Y": 0.01}, "lowest_empty_state_shares": {"O": 0.4, "Si": 0.0, "Hf": 0.6, "Mg": 0.0, "Y": 0.01}, "threshold_shift_V": -0.109, "largest_force_left_eV_per_angstrom": 0.25, "dopants": {"Mg": {"effective_coordination_number": 4.51, "oxygen_bond_angstrom": 2.052, "share_of_its_oxygens_on_Si": 0.56, "share_of_its_oxygens_on_Hf": 0.67}, "Y": {"effective_coordination_number": 4.8, "oxygen_bond_angstrom": 2.216, "share_of_its_oxygens_on_Si": 0.45, "share_of_its_oxygens_on_Hf": 0.65}}, "Si_O_Si_bridges": 39, "oxygens_on_one_Si": 18, "O_O_bonds": 0}, "structure_from_the_learned_potentials": {"cell_angstrom": [10.5, 10.5, 29.0], "elements": "O O Si O O O O Si Si O O Si O O O Si O O Si Si Si O O Si O O O Si O O Si Si O O O O O Si Si O O O Si Si O O Si O O Si O O O O O O O O O Si O Si Si O O O O Si Si O O Si O Hf O Hf O Hf Hf O O Hf Hf O O O O Hf O O O O O O O Hf O Hf O Hf O Hf O O Hf O O Hf O O O Hf O Hf O O O O O Hf O O O Hf O O O O Hf Hf O Hf Hf Hf O O O Hf O O O O O Hf O O O Mg O O Mg Y Y Y O O Y O O O Mg Mg", "tags": "011101000101001110010010000011001100010010101110111010100001101011110111112211121121222211222112111112122111222222221111121112121221121222211222111111111111111111", "positions_angstrom": [[2.293, 9.936, 7.402], [7.834, 0.592, 10.198], [3.974, 9.904, 11.5], [3.814, 3.324, 10.873], [10.026, 10.475, 7.608], [7.729, 9.59, 12.609], [7.614, 9.796, 6.299], [3.198, 8.731, 6.808], [0.568, 2.601, 8.876], [2.485, 0.017, 11.315], [9.346, 1.275, 5.511], [0.891, 0.646, 16.137], [1.461, 1.271, 8.883], [9.196, 4.045, 5.642], [3.528, 6.07, 15.491], [6.629, 6.406, 9.964], [6.602, 7.278, 13.239], [6.15, 9.936, 8.455], [1.002, 10.329, 8.302], [6.665, 2.611, 14.914], [3.392, 6.002, 7.684], [3.493, 7.612, 7.961], [8.151, 1.991, 14.804], [0.441, 7.893, 6.008], [5.853, 1.203, 6.493], [0.282, 7.858, 7.65], [1.754, 5.787, 7.751], [6.083, 5.442, 6.95], [7.972, 5.543, 10.345], [5.149, 0.24, 10.736], [0.398, 6.431, 8.46], [9.341, 2.633, 6.432], [5.53, 1.72, 14.072], [5.346, 5.93, 10.883], [2.081, 8.043, 5.736], [0.166, 2.857, 7.334], [4.703, 9.292, 6.326], [2.971, 4.325, 9.981], [6.062, 10.117, 6.838], [10.09, 9.16, 5.427], [3.878, 6.538, 13.017], [6.029, 2.026, 8.954], [3.971, 6.708, 11.389], [9.2, 10.286, 6.202], [0.817, 9.43, 9.694], [1.499, 3.775, 9.532], [0.934, 9.909, 11.268], [9.614, 5.577, 7.864], [10.241, 0.519, 11.505], [3.038, 5.48, 14.069], [9.741, 2.427, 9.782], [6.267, 6.156, 8.393], [3.989, 8.302, 11.089], [4.55, 5.86, 6.483], [0.905, 8.844, 12.524], [10.116, 6.56, 5.496], [7.469, 5.895, 6.177], [5.995, 3.833, 6.954], [8.076, 2.392, 7.411], [6.321, 0.551, 9.638], [4.266, 10.072, 13.087], [9.087, 5.544, 6.288], [9.017, 1.495, 10.925], [3.85, 4.76, 8.654], [9.018, 7.344, 12.06], [9.837, 5.074, 12.272], [6.967, 7.888, 10.578], [9.356, 6.011, 11.073], [6.465, 2.39, 7.436], [8.342, 2.397, 12.051], [0.042, 6.459, 10.035], [7.47, 8.085, 12.17], [4.645, 9.459, 17.729], [8.076, 0.398, 19.346], [4.675, 0.486, 21.564], [8.167, 1.748, 23.143], [0.605, 7.373, 18.125], [1.308, 5.843, 19.32], [10.276, 6.689, 13.81], [6.413, 2.899, 23.572], [3.581, 4.025, 13.737], [6.45, 8.595, 17.479], [9.914, 4.334, 22.04], [0.415, 2.121, 16.547], [4.675, 5.736, 21.558], [9.92, 0.458, 23.517], [1.164, 0.492, 21.559], [4.669, 6.996, 23.14], [0.624, 2.225, 19.282], [6.145, 7.126, 16.099], [9.923, 8.149, 23.57], [8.171, 8.464, 21.756], [4.672, 8.463, 21.751], [8.437, 7.26, 17.515], [1.488, 5.774, 13.786], [4.668, 1.748, 23.143], [0.984, 10.122, 17.486], [6.517, 3.228, 18.206], [8.446, 2.237, 18.555], [4.466, 0.052, 14.968], [6.504, 4.542, 19.903], [1.165, 1.749, 23.141], [4.678, 4.168, 18.121], [1.164, 3.216, 21.75], [1.167, 6.999, 23.136], [2.863, 9.685, 19.985], [0.928, 7.861, 15.441], [10.0, 8.52, 16.829], [6.424, 0.458, 23.514], [4.667, 3.21, 21.748], [2.917, 5.706, 23.502], [9.92, 9.586, 22.043], [8.163, 5.742, 21.559], [2.916, 4.329, 22.037], [8.165, 3.215, 21.752], [1.159, 5.739, 21.556], [3.644, 8.719, 15.118], [2.872, 4.544, 19.99], [6.762, 4.065, 14.15], [7.852, 6.097, 15.917], [1.32, 4.517, 17.834], [2.918, 8.146, 23.568], [3.111, 1.407, 18.726], [4.57, 0.166, 19.345], [9.952, 4.819, 19.686], [6.418, 5.706, 23.516], [3.121, 6.787, 18.795], [6.418, 8.148, 23.573], [4.667, 5.681, 19.424], [6.423, 9.582, 22.045], [8.175, 0.491, 21.561], [1.299, 0.384, 19.419], [10.148, 3.296, 18.03], [6.416, 4.333, 22.042], [6.497, 9.636, 19.814], [9.915, 2.9, 23.57], [2.918, 0.457, 23.51], [8.169, 6.996, 23.144], [2.916, 2.898, 23.568], [6.087, 1.537, 19.158], [9.9, 10.059, 19.865], [1.17, 8.466, 21.746], [9.914, 5.708, 23.512], [2.921, 9.582, 22.043], [2.291, 0.484, 15.29], [6.227, 9.837, 15.589], [6.071, 7.042, 18.853], [1.832, 9.217, 14.201], [7.995, 4.657, 17.438], [2.78, 5.817, 10.734], [8.755, 3.713, 13.407], [2.742, 7.606, 16.789], [8.15, 10.319, 14.516], [5.108, 3.338, 12.514], [10.229, 10.262, 15.383], [6.094, 2.572, 16.409], [8.063, 6.026, 19.338], [9.282, 5.253, 14.776], [8.198, 9.794, 17.604], [8.905, 7.826, 15.127], [2.867, 3.309, 18.421], [5.065, 7.388, 14.446]]}, "structure_after_r2SCAN": {"cell_angstrom": [10.5, 10.5, 29.0], "elements": "O O Si O O O O Si Si O O Si O O O Si O O Si Si Si O O Si O O O Si O O Si Si O O O O O Si Si O O O Si Si O O Si O O Si O O O O O O O O O Si O Si Si O O O O Si Si O O Si O Hf O Hf O Hf Hf O O Hf Hf O O O O Hf O O O O O O O Hf O Hf O Hf O Hf O O Hf O O Hf O O O Hf O Hf O O O O O Hf O O O Hf O O O O Hf Hf O Hf Hf Hf O O O Hf O O O O O Hf O O O Mg O O Mg Y Y Y O O Y O O O Mg Mg", "tags": "011101000101001110010010000011001100010010101110111010100001101011110111112211121121222211222112111112122111222222221111121112121221121222211222111111111111111111", "positions_angstrom": [[2.293, 9.936, 7.402], [7.861, 0.625, 10.176], [4.067, 9.898, 11.454], [3.713, 3.344, 10.89], [10.026, 10.475, 7.608], [7.769, 9.513, 12.412], [7.614, 9.796, 6.299], [3.198, 8.731, 6.808], [0.568, 2.601, 8.876], [2.526, -0.068, 11.313], [9.346, 1.275, 5.511], [1.096, 0.939, 15.643], [1.461, 1.271, 8.883], [9.196, 4.045, 5.642], [3.55, 6.367, 15.42], [6.654, 6.314, 9.961], [6.868, 7.157, 13.366], [6.15, 9.936, 8.455], [1.002, 10.329, 8.302], [6.737, 2.826, 14.7], [3.392, 6.002, 7.684], [3.493, 7.612, 7.961], [8.28, 2.398, 14.843], [0.441, 7.893, 6.008], [5.853, 1.203, 6.493], [0.282, 7.858, 7.65], [1.754, 5.787, 7.751], [6.083, 5.442, 6.95], [7.978, 5.429, 10.299], [5.176, 0.267, 10.68], [0.398, 6.431, 8.46], [9.341, 2.633, 6.432], [5.819, 1.841, 13.712], [5.36, 5.833, 10.886], [2.081, 8.043, 5.736], [0.166, 2.857, 7.334], [4.703, 9.292, 6.326], [2.927, 4.35, 9.962], [6.062, 10.117, 6.838], [10.09, 9.16, 5.427], [3.987, 6.606, 12.951], [6.029, 2.026, 8.954], [4.007, 6.718, 11.323], [9.2, 10.286, 6.202], [0.904, 9.341, 9.613], [1.465, 3.804, 9.499], [1.018, 9.775, 11.17], [9.614, 5.577, 7.864], [10.299, 0.324, 11.42], [3.125, 5.607, 14.076], [9.773, 2.391, 9.83], [6.267, 6.156, 8.393], [4.086, 8.301, 10.991], [4.55, 5.86, 6.483], [1.026, 8.677, 12.387], [10.116, 6.56, 5.496], [7.469, 5.895, 6.177], [5.995, 3.833, 6.954], [8.076, 2.392, 7.411], [6.352, 0.56, 9.616], [4.342, 10.067, 13.018], [9.087, 5.544, 6.288], [9.121, 1.373, 10.92], [3.85, 4.76, 8.654], [9.102, 7.202, 11.97], [9.948, 4.785, 12.012], [6.965, 7.764, 10.626], [9.407, 5.841, 11.003], [6.465, 2.39, 7.436], [8.626, 2.056, 12.288], [0.068, 6.452, 10.018], [7.603, 7.978, 12.15], [4.951, 10.213, 17.105], [8.295, 0.836, 18.848], [4.875, 0.82, 21.011], [8.367, 2.082, 22.59], [0.664, 7.684, 17.728], [1.453, 6.121, 18.837], [10.592, 7.043, 13.625], [6.613, 3.233, 23.019], [3.716, 4.142, 13.866], [6.698, 9.009, 17.145], [10.113, 4.668, 21.488], [0.656, 2.436, 16.034], [4.874, 6.07, 21.006], [10.12, 0.791, 22.964], [1.364, 0.825, 21.007], [4.869, 7.329, 22.587], [0.63, 2.526, 18.762], [6.17, 7.448, 15.943], [10.123, 8.483, 23.017], [8.37, 8.798, 21.204], [4.872, 8.797, 21.199], [8.502, 7.685, 17.03], [1.604, 5.814, 13.647], [4.868, 2.082, 22.59], [1.193, 10.419, 17.006], [6.678, 3.622, 17.697], [8.578, 2.62, 17.942], [4.812, 0.293, 14.943], [6.668, 4.891, 19.378], [1.365, 2.082, 22.589], [4.899, 4.64, 17.528], [1.364, 3.549, 21.198], [1.366, 7.333, 22.584], [3.107, 10.102, 19.415], [1.119, 8.197, 15.069], [10.083, 8.898, 16.414], [6.624, 0.792, 22.962], [4.867, 3.544, 21.195], [3.116, 6.04, 22.949], [10.12, 9.92, 21.491], [8.363, 6.075, 21.007], [3.116, 4.663, 21.485], [8.364, 3.548, 21.2], [1.358, 6.073, 21.004], [3.886, 8.993, 15.047], [3.07, 4.846, 19.428], [6.809, 4.272, 13.931], [7.875, 6.544, 15.294], [1.478, 4.852, 17.298], [3.117, 8.48, 23.015], [3.248, 1.89, 18.227], [4.761, 0.73, 18.834], [10.115, 5.109, 19.168], [6.618, 6.04, 22.963], [3.239, 7.194, 18.487], [6.617, 8.482, 23.021], [4.857, 6.088, 18.905], [6.623, 9.915, 21.493], [8.375, 0.824, 21.009], [1.474, 0.77, 18.898], [10.308, 3.623, 17.444], [6.616, 4.667, 21.49], [6.692, 10.048, 19.212], [10.115, 3.234, 23.017], [3.117, 0.791, 22.958], [8.369, 7.33, 22.591], [3.116, 3.232, 23.015], [6.322, 2.036, 18.873], [10.103, 10.389, 19.355], [1.369, 8.8, 21.193], [10.114, 6.041, 22.959], [3.12, 9.916, 21.49], [2.503, 0.753, 14.86], [6.608, 10.042, 15.164], [6.261, 7.478, 18.554], [2.306, 9.478, 13.821], [8.015, 5.054, 16.906], [2.787, 5.865, 10.689], [8.978, 3.797, 13.391], [2.755, 8.054, 16.578], [8.383, 10.826, 13.949], [5.104, 3.589, 12.427], [10.375, 10.609, 14.93], [5.941, 2.609, 16.088], [8.247, 6.364, 18.778], [9.44, 5.576, 14.476], [8.47, 10.201, 17.165], [9.106, 8.162, 14.709], [3.125, 3.768, 17.718], [5.094, 7.59, 14.348]]}, "run_times": ["melt and quench of 2 cells with the learned potential PET-MAD, 64 runs (162 atoms): 3,751 to 5,517 s each on 4 vCPUs (AMD EPYC).", "r²SCAN relaxation, 128 runs (162 atoms): 134 to 1,151 s each on 16 vCPUs (AMD EPYC, Intel Xeon).", "HSE06 single point, 4 runs (162 atoms): 426 to 586 s each on 16 vCPUs (AMD EPYC)."]}